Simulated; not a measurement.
{"formula": "K2Au2P2Se6", "space_group": "C2/m", "property": "band gap", "method": {"name": "HSE06, without phonons or spin–orbit coupling, but for the values that name the coupling", "program": "dft", "known_error": "In our tests on 150 semiconductors to which it gave 1 to 4 eV, HSE06 missed the measured gap by 0.3 eV on average, and was up to about 1 eV too narrow in ionic ones."}, "notes": ["HSE06's band edges were sought on its k-mesh, at points where the ground state's bands lie at or near their edges, and where its own levels pointed to a narrower gap. So a place that symmetry doesn't fix is usually taken from those bands, and is only rough.", "The change that spin–orbit coupling makes to the gap is from HSE06 made self-consistent with it.", "Coordinates of k are in the reciprocal axes of the conventional cell."], "values": {"band_gap_eV": 1.77, "gap_type": "indirect", "valence_top_at": "near k = (0.38, 0, −0.21)", "conduction_bottom_at": "near k = (0.36, 0, −0.55)", "least_direct_gap_eV": 1.88, "least_direct_gap_at": "near k = (0.27, 0, −0.47)", "band_gap_with_spin_orbit_eV": 1.74, "least_direct_gap_with_spin_orbit_eV": 1.86}, "measured": ["Measured: band gap 1.93 eV (powder, 295 K, diffuse reflectance absorption edge)."], "structure": {"cell": {"a": 12.111, "b": 7.197, "c": 8.119, "beta": 115.47}, "sites": [["K", "4i", 0.2, 0, 0.7439], ["Au", "4g", 0, 0.2392, 0], ["P", "4i", 0.4767, 0, 0.3498], ["Se", "4i", 0.2822, 0, 0.1941], ["Se", "8j", 0.0759, 0.2463, 0.3283]], "relaxed_in": "r²SCAN+rVV10", "starting_structure": "a calculated one from the Materials Project"}, "ground_state": {"method": "r²SCAN+rVV10", "program": "dft", "energy_above_hull_meV_per_atom": 0, "band_gap_eV": 1.24, "band_gap_with_spin_orbit_eV": 1.22, "magnetic_order": "none"}, "notes_on_the_results": {"notes": ["At their nearest, the two edges' k-points lie 0.30 Å⁻¹ apart."]}, "run_times": {"this_property": ["HSE06 single point with band energies, 2 runs (12 atoms): 24 s (16 k-points, bands at 3 k-points) and 47 s (48 k-points, bands at 6 k-points) on 16 vCPUs (AMD EPYC).", "HSE06+SOC single point with band energies (12 atoms, 16 k-points, bands at 3 k-points): 1.7 min on 32 vCPUs (AMD EPYC).", "Together these used 74 vCPU-minutes."]}}